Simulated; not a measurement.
{"formula": "Li5SiN3", "space_group": "C2/c", "property": "spin–orbit splittings at the band edges", "method": {"name": "r²SCAN with spin–orbit coupling", "program": "dft", "known_error": "In our tests on 11 semiconductors with no atom heavier than tellurium, r²SCAN's split-off energies were typically 5% under the measured ones (in Carrier and Wei, arXiv:cond-mat/0403409), while its gaps are usually too narrow, and its spin splittings have had only one test against measurement (Sakano et al., arXiv:1205.3005)."}, "notes": ["The bands, and so the gap, were made self-consistent with spin–orbit coupling, with no atom moved.", "The crystal has an inversion, which with time reversal keeps every level twofold, so no band's spins are split.", "Coordinates of k are in the reciprocal axes of the conventional cell.", "The remaining notes are on the crystal's structure and ground state.", "The gap in r²SCAN is typically 20 to 30% too narrow, by our tests."], "values": {"r²SCAN_gap_without_the_coupling_eV": 2.92, "r²SCAN_gap_with_the_coupling_eV": 2.91, "valence_top_at": "near k = (1, 0.39, 0)", "conduction_bottom_at": "Γ", "valence_spin_splitting_meV": 0, "valence_spin_splitting_coefficient_α_eV_Å": 0, "conduction_spin_splitting_meV": 0, "conduction_spin_splitting_coefficient_α_eV_Å": 0}, "structure": {"cell": {"a": 10.752, "b": 4.692, "c": 6.31, "beta": 106.41}, "sites": [["Li", "4e", 0, 0.2875, 0.25], ["Li", "8f", 0.1579, 0.2552, 0.5499], ["Li", "8f", 0.1788, 0.2639, 0.1084], ["Si", "4e", 0, 0.7719, 0.25], ["N", "4a", 0, 0, 0], ["N", "8f", 0.1406, 0.4313, 0.8138]], "relaxed_in": "r²SCAN", "starting_structure": "a guess, made by putting other elements into a known structure and scaling its cell"}, "ground_state": {"method": "r²SCAN", "program": "dft", "energy_above_hull_meV_per_atom": 102, "magnetic_order": "none"}, "notes_on_the_results": {"notes": ["Without the coupling, neither edge is a threefold level that lies clear of the other bands, so no split-off energy is given.", "The remaining notes are on the crystal's structure and ground state.", "The crystal lies 102 meV per atom above another structure of this formula, one from our own calculations in space group C2/m."]}, "run_times": {"this_property": ["r²SCAN+SOC single point with band energies (18 atoms, 72 k-points, with a search for the band edges over many further k-points): 16 s on 16 vCPUs (Intel Xeon)."]}}